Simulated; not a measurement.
{"formula": "Fe4CoNi7", "space_group": "P-1", "property": "Bader charges", "method": {"name": "r²SCAN, with Bader's analysis of the density", "program": "our DFT code", "known_error": "In our tests on over 100 crystals, our DFT code's and VASP's mean charges of an element differed by 0.01 e in the median, and by about 0.3 e at most, in perchlorates, where our DFT code's match a calculation with all the electrons."}, "notes": ["Sites are numbered by element in the order of the structure's list, and are given only where an element's atoms differ by 0.05 e or more.", "A Bader charge is not an oxidation state: in a salt it's usually smaller, and in an alloy it also counts how the atoms share the space.", "Our own script averages the atoms' charges, and gives any maximum of the density on a bond between two like atoms of a non-metal or metalloid to those atoms.", "Electrons between the atoms, as in an electride, count as an atom's unless the density has a maximum there.", "The remaining notes are on the crystal's structure and ground state.", "r²SCAN puts the magnetic metals Cr, Fe and Co too low in energy beside many of their compounds, so one that has been made can seem unstable, most of all where that element is among its competing phases.", "r²SCAN can give a metal moments that are too large, or that the real one lacks, and can choose the wrong order."], "values": {"mean_charges_e": {"Fe": 0.37, "Co": 0.11, "Ni": -0.23}, "charges_of_unlike_sites_e": {"Ni1": -0.19, "Ni2": -0.26, "Ni3": -0.27, "Ni4": -0.17}, "mean_basin_volumes_Å3": {"Fe": 10.5, "Co": 10.8, "Ni": 11.3}}, "structure": {"cell": {"a": 4.363, "b": 4.969, "c": 6.536, "alpha": 100.33, "beta": 108.23, "gamma": 90.53}, "sites": [["Fe", "2i", 0.1801, 0.4236, 0.6719], ["Fe", "2i", 0.3218, 0.8397, 0.3288], ["Co", "1a", 0, 0, 0], ["Ni", "1c", 0, 0.5, 0], ["Ni", "2i", 0.1692, 0.9171, 0.6639], ["Ni", "2i", 0.3274, 0.3364, 0.3349], ["Ni", "2i", 0.4972, 0.2469, 0.9984]], "relaxed_in": "r²SCAN", "starting_structure": "a calculated one from the Alexandria database"}, "ground_state": {"method": "r²SCAN", "program": "our DFT code", "energy_above_hull_meV_per_atom": 82, "magnetic_order": "ferromagnetic"}, "run_times": {"this_property": ["Our DFT code, r²SCAN single point with Bader charges (12 atoms, 700 k-points, spin-polarised): 3.7 min on 16 vCPUs (Intel Xeon)."]}}